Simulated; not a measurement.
{"formula": "Na2Be4(B2O5)(BO3)2", "space_group": "P1", "property": "relaxed structure and ground state", "method": {"name": "PBEsol", "program": "VASP 6.6.1", "in_general": "The crystal is relaxed with density functional theory in VASP, a plane-wave PAW code, using PBEsol, a GGA functional, with spin. DFT starts from a learned potential's guess (PET-MAD or PET-OMat) where that lies near the starting structure, and from the starting structure too where the guess goes far. A few collinear magnetic orders are tried wherever a moment survives, and the relaxation keeps the starting symmetry unless such an order lowers it. All this is at 0 K, for perfectly ordered crystals, without zero-point energy, spin–orbit coupling, a Hubbard U or long-range dispersion forces. VASP gives the energies, forces and stresses, and our own optimiser moves the atoms and the cell, with the stress corrected for the finite cutoff."}, "structure": {"cell": {"a": 8.857, "b": 12.785, "c": 15.277, "alpha": 89.99, "beta": 89.98, "gamma": 69.64}, "sites": [["Na", "1a", 0, 0, 0], ["Na", "1a", 0.0012, 0.5041, 0.6611], ["Na", "1a", 0.0227, 0.4357, 0.2029], ["Na", "1a", 0.0278, 0.953, 0.532], ["Na", "1a", 0.1116, 0.5429, 0.9014], ["Na", "1a", 0.1209, 0.9856, 0.7611], ["Na", "1a", 0.1253, 0.4682, 0.4355], ["Na", "1a", 0.1805, 0.9111, 0.2967], ["Na", "1a", 0.4748, 0.0308, 0.7948], ["Na", "1a", 0.5212, 0.4874, 0.9369], ["Na", "1a", 0.525, 0.9636, 0.259], ["Na", "1a", 0.5266, 0.4169, 0.4032], ["Na", "1a", 0.6214, 0.0058, 0.0382], ["Na", "1a", 0.6236, 0.5117, 0.6977], ["Na", "1a", 0.6446, 0.964, 0.5087], ["Na", "1a", 0.6555, 0.4396, 0.1589], ["Be", "1a", 0.0333, 0.7941, 0.8861], ["Be", "1a", 0.034, 0.2658, 0.0597], ["Be", "1a", 0.0431, 0.2737, 0.5507], ["Be", "1a", 0.0605, 0.7428, 0.3916], ["Be", "1a", 0.0969, 0.1885, 0.8884], ["Be", "1a", 0.1027, 0.6889, 0.0541], ["Be", "1a", 0.1059, 0.1531, 0.3955], ["Be", "1a", 0.1112, 0.6605, 0.5605], ["Be", "1a", 0.289, 0.298, 0.8052], ["Be", "1a", 0.3008, 0.7782, 0.6357], ["Be", "1a", 0.3078, 0.2561, 0.3076], ["Be", "1a", 0.3137, 0.7721, 0.1445], ["Be", "1a", 0.3304, 0.1826, 0.6442], ["Be", "1a", 0.333, 0.7003, 0.8075], ["Be", "1a", 0.3327, 0.179, 0.136], ["Be", "1a", 0.3564, 0.6538, 0.3016], ["Be", "1a", 0.5316, 0.2819, 0.0612], ["Be", "1a", 0.5386, 0.7901, 0.8959], ["Be", "1a", 0.5439, 0.2552, 0.5545], ["Be", "1a", 0.5489, 0.757, 0.3886], ["Be", "1a", 0.5899, 0.1928, 0.8941], ["Be", "1a", 0.6057, 0.6708, 0.0509], ["Be", "1a", 0.6099, 0.6791, 0.5595], ["Be", "1a", 0.6166, 0.1492, 0.3868], ["Be", "1a", 0.7907, 0.2939, 0.8096], ["Be", "1a", 0.8059, 0.7651, 0.1459], ["Be", "1a", 0.8067, 0.7866, 0.6373], ["Be", "1a", 0.8137, 0.2556, 0.3053], ["Be", "1a", 0.8277, 0.6982, 0.8044], ["Be", "1a", 0.8328, 0.1685, 0.1378], ["Be", "1a", 0.8349, 0.1901, 0.6461], ["Be", "1a", 0.8525, 0.6574, 0.3114], ["B", "1a", 0.0608, 0.2399, 0.7231], ["B", "1a", 0.0713, 0.7265, 0.7235], ["B", "1a", 0.0767, 0.1975, 0.2245], ["B", "1a", 0.0815, 0.7104, 0.2233], ["B", "1a", 0.302, 0.2474, 0.9735], ["B", "1a", 0.3049, 0.4849, 0.0912], ["B", "1a", 0.3108, 0.7482, 0.975], ["B", "1a", 0.3147, 0.9863, 0.9369], ["B", "1a", 0.316, 0.4615, 0.2597], ["B", "1a", 0.3212, 0.9728, 0.107], ["B", "1a", 0.329, 0.9796, 0.6062], ["B", "1a", 0.3295, 0.2055, 0.4733], ["B", "1a", 0.3324, 0.7085, 0.4737], ["B", "1a", 0.3389, 0.9594, 0.4367], ["B", "1a", 0.3425, 0.4891, 0.7633], ["B", "1a", 0.3463, 0.4595, 0.5919], ["B", "1a", 0.5644, 0.7465, 0.7235], ["B", "1a", 0.5654, 0.2309, 0.7253], ["B", "1a", 0.5725, 0.2087, 0.2231], ["B", "1a", 0.588, 0.6958, 0.2222], ["B", "1a", 0.7997, -0.0056, 0.8495], ["B", "1a", 0.8073, 0.2392, 0.9744], ["B", "1a", 0.816, 0.7403, 0.9743], ["B", "1a", 0.8163, 0.4737, 0.5162], ["B", "1a", 0.8174, 0.2214, 0.4735], ["B", "1a", 0.8189, 0.9882, 0.6809], ["B", "1a", 0.8193, 0.458, 0.35], ["B", "1a", 0.8247, 0.7221, 0.4729], ["B", "1a", 0.833, 0.9654, 0.1808], ["B", "1a", 0.8384, 0.49, 0.8458], ["B", "1a", 0.8409, 0.4708, 0.0147], ["B", "1a", 0.8643, 0.9504, 0.3504], ["O", "1a", 0.0032, 0.7137, 0.1455], ["O", "1a", 0.0091, 0.1807, 0.3016], ["O", "1a", 0.0135, 0.6931, 0.3007], ["O", "1a", 0.1867, 0.0224, 0.4126], ["O", "1a", 0.1998, 0.5304, 0.5657], ["O", "1a", 0.2071, 0.2551, 0.7226], ["O", "1a", 0.2093, 0.5613, 0.0348], ["O", "1a", 0.2128, 0.7478, 0.7223], ["O", "1a", 0.2107, 0.0598, 0.8808], ["O", "1a", 0.2161, 0.2231, 0.2235], ["O", "1a", 0.2189, 0.2622, 0.8961], ["O", "1a", 0.227, 0.2407, 0.0509], ["O", "1a", 0.2279, 0.7267, 0.2258], ["O", "1a", 0.2294, 0.7585, 0.8964], ["O", "1a", 0.2296, 0.7576, 0.0528], ["O", "1a", 0.2427, 0.7255, 0.5497], ["O", "1a", 0.2429, 0.2257, 0.5499], ["O", "1a", 0.2464, 0.4779, 0.176], ["O", "1a", 0.2464, 0.2125, 0.3958], ["O", "1a", 0.25, 0.9099, 0.6307], ["O", "1a", 0.2605, 0.4276, 0.7991], ["O", "1a", 0.2604, 0.9759, 0.0215], ["O", "1a", 0.2595, 0.6984, 0.3962], ["O", "1a", 0.2859, 0.3858, 0.314], ["O", "1a", 0.3056, 0.8968, 0.1648], ["O", "1a", 0.3529, 0.0548, 0.662], ["O", "1a", 0.3807, 0.5675, 0.8107], ["O", "1a", 0.3938, 0.0472, 0.1297], ["O", "1a", 0.393, 0.9709, 0.5211], ["O", "1a", 0.4007, 0.4683, 0.6772], ["O", "1a", 0.4052, 0.5234, 0.2865], ["O", "1a", 0.4439, 0.8876, 0.3798], ["O", "1a", 0.444, 0.3826, 0.5366], ["O", "1a", 0.4546, 0.4136, 0.068], ["O", "1a", 0.4631, 0.2349, 0.9753], ["O", "1a", 0.4653, 0.9212, 0.9113], ["O", "1a", 0.4744, 0.7246, 0.9725], ["O", "1a", 0.484, 0.7487, 0.8009], ["O", "1a", 0.4876, 0.2248, 0.8029], ["O", "1a", 0.489, 0.7047, 0.4749], ["O", "1a", 0.4898, 0.2183, 0.146], ["O", "1a", 0.4944, 0.182, 0.4739], ["O", "1a", 0.4985, 0.2114, 0.6484], ["O", "1a", 0.4994, 0.7212, 0.6476], ["O", "1a", 0.5053, 0.1863, 0.2986], ["O", "1a", 0.5096, 0.6936, 0.1449], ["O", "1a", 0.513, 0.6936, 0.3007], ["O", "1a", 0.6903, 0.5405, 0.0359], ["O", "1a", 0.6955, 0.0631, 0.9079], ["O", "1a", 0.7061, 0.254, 0.725], ["O", "1a", 0.7095, 0.7632, 0.7226], ["O", "1a", 0.7199, 0.2223, 0.2233], ["O", "1a", 0.7183, 0.2599, 0.8989], ["O", "1a", 0.7219, 0.0202, 0.3833], ["O", "1a", 0.7259, 0.5527, 0.5728], ["O", "1a", 0.7307, 0.2415, 0.0531], ["O", "1a", 0.734, 0.7519, 0.5483], ["O", "1a", 0.7347, 0.2267, 0.3955], ["O", "1a", 0.7357, 0.7465, 0.8965], ["O", "1a", 0.7389, 0.2242, 0.5512], ["O", "1a", 0.74, 0.7354, 0.0516], ["O", "1a", 0.7409, 0.7003, 0.2227], ["O", "1a", 0.7452, -0.003, 0.7633], ["O", "1a", 0.7457, 0.7267, 0.395], ["O", "1a", 0.7479, 0.8975, 0.1612], ["O", "1a", 0.7527, 0.4621, 0.4338], ["O", "1a", 0.7577, 0.4242, 0.8158], ["O", "1a", 0.7965, 0.3842, 0.2914], ["O", "1a", 0.8091, 0.9095, 0.6239], ["O", "1a", 0.8463, 0.042, 0.1218], ["O", "1a", 0.866, 0.5674, 0.7927], ["O", "1a", 0.8987, 0.0583, 0.6591], ["O", "1a", 0.9026, 0.4776, 0.931], ["O", "1a", 0.903, 0.526, 0.3283], ["O", "1a", 0.9065, 0.958, 0.2626], ["O", "1a", 0.93, 0.3941, 0.0735], ["O", "1a", 0.9506, 0.9251, 0.8726], ["O", "1a", 0.9683, 0.4055, 0.5376], ["O", "1a", 0.9722, 0.74, 0.9729], ["O", "1a", 0.9719, 0.2139, 0.9733], ["O", "1a", 0.9767, 0.2104, 0.4735], ["O", "1a", 0.977, 0.8748, 0.4011], ["O", "1a", 0.984, 0.2381, 0.6455], ["O", "1a", 0.9885, 0.2263, 0.8002], ["O", "1a", 0.9906, 0.688, 0.4742], ["O", "1a", 0.9961, 0.7259, 0.8021], ["O", "1a", 1.0011, 0.7053, 0.6483], ["O", "1a", 1.0016, 0.1954, 0.1459]], "relaxed_in": "PBEsol", "starting_structure": "a measured one from the Crystallography Open Database", "before_relaxation": {"space_group": "P1", "cell": {"a": 8.844, "b": 12.735, "c": 15.25, "alpha": 89.93, "beta": 89.99, "gamma": 69.72}, "sites": [["Na", "1a", 0, 0, 0], ["Na", "1a", 0.0025, 0.5098, 0.6592], ["Na", "1a", 0.0174, 0.4469, 0.1992], ["Na", "1a", 0.0224, 0.9625, 0.5289], ["Na", "1a", 0.1113, 0.5504, 0.8976], ["Na", "1a", 0.1203, 0.9934, 0.7582], ["Na", "1a", 0.124, 0.4772, 0.4324], ["Na", "1a", 0.1764, 0.9208, 0.2933], ["Na", "1a", 0.472, 0.0388, 0.7917], ["Na", "1a", 0.5167, 0.4963, 0.934], ["Na", "1a", 0.5195, 0.9737, 0.256], ["Na", "1a", 0.5231, 0.4264, 0.3996], ["Na", "1a", 0.6191, 0.0129, 0.0351], ["Na", "1a", 0.6266, 0.5157, 0.694], ["Na", "1a", 0.6404, 0.9753, 0.5073], ["Na", "1a", 0.6527, 0.4481, 0.1559], ["Be", "1a", 0.0294, 0.8028, 0.8827], ["Be", "1a", 0.0321, 0.2748, 0.0568], ["Be", "1a", 0.0405, 0.2827, 0.5473], ["Be", "1a", 0.0571, 0.751, 0.3886], ["Be", "1a", 0.0942, 0.1981, 0.8851], ["Be", "1a", 0.1, 0.6957, 0.051], ["Be", "1a", 0.1042, 0.1602, 0.3929], ["Be", "1a", 0.1083, 0.6684, 0.5578], ["Be", "1a", 0.2859, 0.3081, 0.802], ["Be", "1a", 0.2971, 0.7875, 0.6321], ["Be", "1a", 0.3056, 0.2641, 0.3047], ["Be", "1a", 0.3092, 0.7814, 0.1414], ["Be", "1a", 0.3294, 0.1906, 0.6412], ["Be", "1a", 0.3289, 0.7095, 0.8042], ["Be", "1a", 0.3299, 0.1873, 0.1324], ["Be", "1a", 0.3536, 0.662, 0.2982], ["Be", "1a", 0.5298, 0.2902, 0.0581], ["Be", "1a", 0.5354, 0.7984, 0.8928], ["Be", "1a", 0.5425, 0.2648, 0.5514], ["Be", "1a", 0.5459, 0.7662, 0.3854], ["Be", "1a", 0.5873, 0.201, 0.8906], ["Be", "1a", 0.6022, 0.6788, 0.0479], ["Be", "1a", 0.6065, 0.6871, 0.557], ["Be", "1a", 0.6148, 0.1574, 0.3841], ["Be", "1a", 0.7879, 0.3041, 0.8077], ["Be", "1a", 0.8017, 0.7743, 0.1429], ["Be", "1a", 0.8032, 0.7953, 0.6339], ["Be", "1a", 0.8116, 0.2641, 0.302], ["Be", "1a", 0.8241, 0.706, 0.8007], ["Be", "1a", 0.8313, 0.1758, 0.1346], ["Be", "1a", 0.8325, 0.1986, 0.643], ["Be", "1a", 0.8495, 0.6652, 0.3087], ["B", "1a", 0.0581, 0.2491, 0.7201], ["B", "1a", 0.0668, 0.736, 0.7201], ["B", "1a", 0.0751, 0.2052, 0.2217], ["B", "1a", 0.0776, 0.719, 0.2201], ["B", "1a", 0.2983, 0.2576, 0.9704], ["B", "1a", 0.3018, 0.4925, 0.0885], ["B", "1a", 0.3069, 0.7564, 0.9718], ["B", "1a", 0.3118, 0.9954, 0.9335], ["B", "1a", 0.3141, 0.4692, 0.2566], ["B", "1a", 0.3169, 0.982, 0.1032], ["B", "1a", 0.3259, 0.9886, 0.6025], ["B", "1a", 0.3265, 0.2142, 0.4708], ["B", "1a", 0.3291, 0.7163, 0.4704], ["B", "1a", 0.3363, 0.9676, 0.4331], ["B", "1a", 0.3386, 0.4991, 0.7599], ["B", "1a", 0.3451, 0.4696, 0.5889], ["B", "1a", 0.56, 0.7553, 0.7199], ["B", "1a", 0.5625, 0.241, 0.722], ["B", "1a", 0.5708, 0.2164, 0.22], ["B", "1a", 0.585, 0.7037, 0.2192], ["B", "1a", 0.7959, 0.003, 0.8471], ["B", "1a", 0.8056, 0.2468, 0.9714], ["B", "1a", 0.8122, 0.749, 0.9709], ["B", "1a", 0.8126, 0.482, 0.5125], ["B", "1a", 0.8151, 0.2298, 0.4704], ["B", "1a", 0.8161, 0.9964, 0.678], ["B", "1a", 0.8167, 0.4661, 0.3471], ["B", "1a", 0.8209, 0.7303, 0.4698], ["B", "1a", 0.83, 0.973, 0.179], ["B", "1a", 0.8353, 0.499, 0.8435], ["B", "1a", 0.8389, 0.4804, 0.0116], ["B", "1a", 0.8614, 0.9582, 0.3486], ["O", "1a", 0, 0.7215, 0.1423], ["O", "1a", 0.0072, 0.1879, 0.2985], ["O", "1a", 0.0105, 0.701, 0.2976], ["O", "1a", 0.1843, 0.0297, 0.4107], ["O", "1a", 0.1979, 0.5389, 0.5634], ["O", "1a", 0.2043, 0.2634, 0.7195], ["O", "1a", 0.2068, 0.5687, 0.0318], ["O", "1a", 0.2081, 0.7584, 0.719], ["O", "1a", 0.2094, 0.0693, 0.8768], ["O", "1a", 0.2144, 0.2308, 0.2205], ["O", "1a", 0.2153, 0.273, 0.893], ["O", "1a", 0.2244, 0.2505, 0.0481], ["O", "1a", 0.2242, 0.735, 0.2226], ["O", "1a", 0.2254, 0.768, 0.8933], ["O", "1a", 0.2256, 0.7662, 0.0497], ["O", "1a", 0.2391, 0.735, 0.5465], ["O", "1a", 0.2398, 0.2351, 0.5467], ["O", "1a", 0.2416, 0.4859, 0.1728], ["O", "1a", 0.2447, 0.2201, 0.3927], ["O", "1a", 0.2468, 0.9201, 0.6258], ["O", "1a", 0.2545, 0.4376, 0.7924], ["O", "1a", 0.2555, 0.9848, 0.0178], ["O", "1a", 0.2571, 0.7049, 0.3931], ["O", "1a", 0.285, 0.3937, 0.311], ["O", "1a", 0.2996, 0.9064, 0.1613], ["O", "1a", 0.3532, 0.0625, 0.658], ["O", "1a", 0.3751, 0.5769, 0.8082], ["O", "1a", 0.3909, 0.0552, 0.1254], ["O", "1a", 0.3922, 0.9803, 0.5174], ["O", "1a", 0.4007, 0.4792, 0.6742], ["O", "1a", 0.4037, 0.5311, 0.2819], ["O", "1a", 0.4402, 0.8964, 0.3763], ["O", "1a", 0.4438, 0.3934, 0.5339], ["O", "1a", 0.452, 0.4222, 0.0659], ["O", "1a", 0.46, 0.2443, 0.972], ["O", "1a", 0.4625, 0.9301, 0.9092], ["O", "1a", 0.4704, 0.7326, 0.9692], ["O", "1a", 0.4804, 0.7574, 0.7976], ["O", "1a", 0.4844, 0.235, 0.7996], ["O", "1a", 0.4855, 0.713, 0.4713], ["O", "1a", 0.4882, 0.2256, 0.1429], ["O", "1a", 0.4914, 0.1917, 0.4707], ["O", "1a", 0.4961, 0.2211, 0.645], ["O", "1a", 0.4957, 0.7302, 0.6441], ["O", "1a", 0.5042, 0.1928, 0.2956], ["O", "1a", 0.5056, 0.7025, 0.1416], ["O", "1a", 0.51, 0.7018, 0.2974], ["O", "1a", 0.6881, 0.5491, 0.0326], ["O", "1a", 0.69, 0.071, 0.9044], ["O", "1a", 0.7025, 0.2645, 0.7218], ["O", "1a", 0.7059, 0.7716, 0.7191], ["O", "1a", 0.7174, 0.2304, 0.22], ["O", "1a", 0.7169, 0.267, 0.8955], ["O", "1a", 0.72, 0.0286, 0.382], ["O", "1a", 0.722, 0.5607, 0.5693], ["O", "1a", 0.7288, 0.2491, 0.05], ["O", "1a", 0.7309, 0.7604, 0.5451], ["O", "1a", 0.7321, 0.2351, 0.3921], ["O", "1a", 0.7324, 0.755, 0.8931], ["O", "1a", 0.7364, 0.2334, 0.5482], ["O", "1a", 0.7355, 0.7455, 0.0484], ["O", "1a", 0.7384, 0.7074, 0.2192], ["O", "1a", 0.7413, 0.0055, 0.7604], ["O", "1a", 0.7425, 0.7351, 0.3914], ["O", "1a", 0.745, 0.9058, 0.1601], ["O", "1a", 0.7489, 0.4701, 0.4306], ["O", "1a", 0.753, 0.4337, 0.8154], ["O", "1a", 0.7941, 0.3926, 0.2882], ["O", "1a", 0.806, 0.9188, 0.6212], ["O", "1a", 0.8453, 0.0487, 0.1197], ["O", "1a", 0.8631, 0.5754, 0.7892], ["O", "1a", 0.8957, 0.0671, 0.6572], ["O", "1a", 0.9011, 0.4884, 0.9285], ["O", "1a", 0.9014, 0.5335, 0.3259], ["O", "1a", 0.903, 0.9671, 0.2608], ["O", "1a", 0.9279, 0.4038, 0.0701], ["O", "1a", 0.9465, 0.9344, 0.8699], ["O", "1a", 0.9655, 0.4145, 0.534], ["O", "1a", 0.9684, 0.7486, 0.9699], ["O", "1a", 0.9691, 0.2234, 0.9701], ["O", "1a", 0.9747, 0.2181, 0.4702], ["O", "1a", 0.9746, 0.883, 0.3982], ["O", "1a", 0.9812, 0.247, 0.6426], ["O", "1a", 0.9853, 0.236, 0.7972], ["O", "1a", 0.9874, 0.6957, 0.471], ["O", "1a", 0.9923, 0.7348, 0.799], ["O", "1a", 0.9978, 0.714, 0.645], ["O", "1a", 0.9995, 0.2037, 0.1427]]}}, "values": {"volume_Å3_per_atom": 9.65, "density_g_per_cm3": 2.47, "formation_energy_eV_per_atom": -2.548, "band_gap_eV": 4.93, "least_direct_gap_eV": 4.93, "magnetic_order": "none"}, "measured": ["The calculation began from the structure of COD 4121298 (Journal of the American Chemical Society, 2013, doi:10.1021/ja410543w)."], "notes_on_the_results": {"notes": ["Relaxed Na₂Be₄(B₂O₅)(BO₃)₂: space group P1, 168 atoms in the primitive cell, 9.65 Å³ per atom, 2.47 g/cm³", "Neighbours: Na1 has 7 O (3 at 2.24 to 2.28 and 4 at 2.69 to 3.16 Å) and 2 Be at 3.01 and 3.08 Å [2 more O at 3.28 to 3.35 Å]. Na2 and Na7 have 7 O (5 at 2.32 to 2.71 and 2 at 3.02 to 3.21 Å) and 1 Be at 2.94 to 3.08 Å [more O from 3.33 Å]. Na3 has 6 O (3 at 2.26 to 2.30 and 3 at 2.68 to 2.77 Å) [1 more O at 3.26 Å]. Na4 and Na13 have 6 O at 2.29 to 2.93 Å [more O from 3.04 Å]. Na5 has 7 O (3 at 2.24 to 2.32 and 4 at 2.63 to 2.87 Å) [1 more O at 3.27 Å]. Na6 has 7 O (4 at 2.32 to 2.57 and 3 at 2.92 to 2.95 Å) [1 more O at 3.28 Å]. Na8 has 6 O at 2.27 to 2.58 Å [1 more O at 2.98 Å]. Na9 and Na12 have 6 O at 2.26 to 2.85 Å [more O from 3.21 Å]. Na10 has 7 O (3 at 2.33 to 2.39 and 4 at 2.70 to 2.99 Å) [2 more O at 3.34 to 3.40 Å]. Na11 has 6 O (3 at 2.31 to 2.38 and 3 at 2.78 to 2.86 Å) [2 more O at 3.29 to 3.35 Å]. Na14 has 7 O (3 at 2.23 to 2.25 and 4 at 2.63 to 3.14 Å) and 1 Be at 2.98 Å [1 more O at 3.25 Å]. Na15 has 5 O (3 at 2.21 to 2.24 and 2 at 2.62 to 2.69 Å) [1 more O at 3.03 Å]. Na16 has 8 O at 2.35 to 3.06 Å and 1 Be at 3.01 Å [2 more O at 3.49 to 3.54 Å]. Be1 to Be32 have 4 O at 1.58 to 1.69 Å [BeO₄ tetrahedron, angles 104 to 118°]. B1 to B32 have 3 O at 1.35 to 1.41 Å. O1 to O3, O11, O12, O14, O17, O23, O38, O40, O41, O43, O47, O51, O59 to O62, O64, O81, O83 and O88 have 1 B at 1.37 to 1.38 Å and 2 Be at 1.62 to 1.68 Å. O4, O25, O26, O31, O36, O54, O55, O67 and O76 have 1 B at 1.36 Å, 1 Be at 1.59 to 1.60 Å and 2 Na (1 at 2.23 to 2.29 and 1 at 2.64 to 2.93 Å). O5, O9, O20, O28, O32, O34, O48, O65, O72, O74, O78 and O82 have 1 B at 1.36 to 1.37 Å, 1 Be at 1.58 to 1.61 Å and 2 Na at 2.30 to 2.59 Å. O6 has 1 B at 1.38 Å, 2 Be at 1.64 and 1.67 Å and 2 Na at 3.21 Å. O7, O21 and O33 have 1 B at 1.35 to 1.36 Å, 1 Be at 1.58 to 1.60 Å and 2 Na (1 at 2.24 to 2.26 and 1 at 2.99 to 3.07 Å). O8, O10, O16, O35, O37, O42, O45, O52, O53, O56, O80 and O84 to O86 have 1 B at 1.37 to 1.39 Å, 2 Be at 1.63 to 1.69 Å and 1 Na at 2.67 to 2.97 Å. O13, O39, O44, O57, O58, O79 and O87 have 1 B at 1.38 to 1.39 Å, 2 Be at 1.63 to 1.68 Å and 1 Na at 2.49 to 2.63 Å. O15, O19, O46 and O50 have 1 B at 1.37 to 1.38 Å, 2 Be at 1.62 to 1.67 Å and 1 Na at 3.06 to 3.16 Å. O18, O22, O29, O30, O63, O66, O73 and O75 have 2 B at 1.40 to 1.41 Å (130 to 140° apart) and 1 Na at 2.21 to 2.35 Å. O24, O27, O49, O68 and O71 have 1 B at 1.36 to 1.37 Å, 1 Be at 1.60 to 1.61 Å and 3 Na (1 at 2.29 to 2.35 and 2 at 2.65 to 2.90 Å). O69, O70 and O77 have 1 B at 1.36 to 1.37 Å, 1 Be at 1.59 to 1.60 Å and 2 Na (1 at 2.24 to 2.28 and 1 at 2.54 to 2.60 Å). The shortest Be–Be distance is 2.74 Å, Na–B 2.74 Å, Na–Be 2.91 Å and Na–Na 3.30 Å.", "DFT ends in this structure both from the starting structure and from a learned potential's guess.", "Formation energy: −2.548 eV per atom, from bcc Na (space group Im-3m), hcp Be (space group P6_3/mmc), α-rhombohedral B (space group R-3m) and O₂ molecules.", "Magnetism: no moments survive from a start with parallel spins.", "Band gap (PBEsol): 4.93 eV, direct, at Γ."]}, "run_times": {"this_calculation": ["The learned potential PET-MAD, first guess at the structure, which DFT may not use (168 atoms): 5.6 min on 4 vCPUs (AMD EPYC).", "VASP, PBEsol single point, 3 runs (168 atoms): from 33 min (4 k-points, spin-polarised, light settings) to 45 min (12 k-points) on 32 vCPUs (AMD EPYC), summing to 1.9 h.", "The learned potential PET-OMat, finite-difference Hessian to precondition DFT's relaxation, 2 runs (168 atoms): 4.9 to 5.4 min each on 4 vCPUs (Intel Xeon).", "VASP, PBEsol relaxation, 2 runs (168 atoms, 4 k-points): 2.1 h (5 steps) and 2.2 h (7 steps) on 32 vCPUs (AMD EPYC).", "VASP, PBEsol single point with band energies (168 atoms, 8 k-points, bands at 59 k-points): 3.6 h on 32 vCPUs (AMD EPYC).", "Together these used 314 vCPU-hours."]}}